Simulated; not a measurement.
{"formula": "Sc4Ru7Ge6", "space_group": "Im-3m", "property": "orbital make-up of the electronic states", "method": {"name": "r²SCAN, with Löwdin's projections of the states", "program": "our DFT code", "known_error": "In our tests on 61 crystals, our DFT code and VASP agreed within 0.05 eV on a centre and 1 point on a share nine times in ten, but another choice of orbitals often changes a share by 10 to 60% of itself, and typically moves a centre by 0.1 eV, or by 0.3 for an early metal's d and 0.7 for a metal's p."}, "notes": ["Our DFT code projects the states on free atoms' orbitals, made orthogonal by Löwdin's method, and our own script averages over energy, so counts and shares are approximate.", "A shell's centre is the mean energy of the middle 80% of its filled states, over all its element's atoms, and its marks are the means around their 10% and 90% points. Its count includes its share of the bonds, so a formally empty shell has one too.", "Energies are from the Fermi level, and states are counted down to −12 eV, or −17 for Sc 3d, Ge 4s and Ge 4p. A shell may have gaps between its marks, so its centre is a mean and needn't be a level. Weight in a distant band can pull a mark far out, and the centre too.", "Densities of states are of both spins, and are converged to about 5%, except beside narrow peaks and in dips. Those at the Fermi level are averaged over about 0.1 eV, so beside a steep edge they take in its tail.", "The rest of the states lies in shells that aren't named, such as most elements' outer s, or in no orbital, as between the atoms. Most metals' empty p shells aren't projected on, so their neighbours' counts and shares take in part of that weight.", "The d shell of Sc is wide enough to take in part of the neighbours' states, so its weight in the filled states and at the Fermi level can be too high."], "structure": {"cell": {"a": 8.11}, "sites": [["Sc", "8c", 0.25, 0.25, 0.25], ["Ru", "2a", 0, 0, 0], ["Ru", "12d", 0.25, 0, 0.5], ["Ge", "12e", 0.3104, 0, 0]], "relaxed_in": "r²SCAN", "starting_structure": "a calculated one from the Materials Project"}, "values": {"filled_shells": {"Sc 3d": {"electrons_per_atom": 1.8, "centre_eV": -2.25, "lower_mark_eV": -6.0, "upper_mark_eV": -0.4}, "Ru 4d": {"electrons_per_atom": 7.4, "centre_eV": -2.24, "lower_mark_eV": -4.6, "upper_mark_eV": -0.5}, "Ge 4s": {"electrons_per_atom": 1.4, "centre_eV": -9.03, "lower_mark_eV": -10.4, "upper_mark_eV": -4.6}, "Ge 4p": {"electrons_per_atom": 2.9, "centre_eV": -3.27, "lower_mark_eV": -5.5, "upper_mark_eV": -0.7}}, "states_at_the_fermi_level_per_eV_per_atom": 0.67, "mean_states_per_eV_per_atom_in_ranges_from_the_fermi_level": {"−1.5 to 0 eV": 0.86, "−0.3 to 0 eV": 0.97, "0 to 0.3 eV": 0.52, "0 to 1.5 eV": 0.41}, "shares_at_the_fermi_level_percent": {"Ru 4d": 70, "Ge 4p": 14, "Sc 3d": 9, "Ge 4s": 1, "the rest": 5}, "states_at_the_fermi_level_per_eV_per_atom_of_its_element": {"Sc 3d": 0.26, "Ru 4d": 1.14, "Ge 4s": 0.02, "Ge 4p": 0.27}}, "ground_state": {"method": "r²SCAN", "program": "our DFT code", "energy_above_hull_meV_per_atom": 12, "magnetic_order": "none"}, "notes_on_the_results": {"notes": ["Within 1.5 eV of the Fermi level the density of states, per eV and atom and averaged over about 0.1 eV, is highest (1.47) at the lower end of that range. Within 1.5 eV of the Fermi level it is lowest (0.095) at +1.35 eV."]}, "run_times": {"this_property": ["Our DFT code, r²SCAN single point with density of states (17 atoms, 6×6×6 k-mesh, 12×12×12 k-mesh for the density of states): 16 s on 16 vCPUs (AMD EPYC)."]}}